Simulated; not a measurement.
{"formula": "Sr3Ca5Te8", "space_group": "R-3m", "property": "electric field gradients and quadrupole couplings", "method": {"name": "r²SCAN+rVV10", "program": "dft", "known_error": "In our tests on 74 crystals, 83 quadrupole couplings of various elements lay typically 10% from the measured ones, and within 25% four times in five, though small ones can be far off."}, "notes": ["The gradients are for atoms at rest. Vzz is the tensor's principal value of largest size. A coupling is the size of eQVzz/h, for the isotope's tabulated quadrupole moment Q (Stone, IAEA, INDC(NDS)-0833, 2021). A site's number counts its element's sites in the structure's order.", "Spin–orbit coupling is left out, which can move the gradients at and beside Te. In our tests it moved some heavy elements' by next to nothing, and Bi's in Bi₂Se₃ by over half.", "The remaining notes are on the crystal's structure and ground state.", "The gap in r²SCAN+rVV10 is typically 20 to 30% too narrow, by our tests.", "With spin–orbit coupling a gap in r²SCAN+rVV10 is usually too narrow, so it needn't be nearer the real one than the gap without."], "caution": "Some of these results are doubtful; see the notes after them.", "structure": {"cell": {"a": 9.147, "c": 22.417}, "sites": [["Sr", "9d", 0.5, 0, 0.5], ["Ca", "3a", 0, 0, 0], ["Ca", "3b", 0, 0, 0.5], ["Ca", "9e", 0.5, 0, 0], ["Te", "6c", 0, 0, 0.2543], ["Te", "18h", 0.1638, 0.8362, 0.5862]], "relaxed_in": "r²SCAN+rVV10", "starting_structure": "a calculated one from the Alexandria database"}, "values": {"sites": {"Sr": {"Vzz_1e21_V_per_m2": -0.28, "asymmetry": 0.83, "isotope": "87Sr", "quadrupole_coupling_size_MHz": 2.08, "highest_NQR_line_MHz": 0.327}, "Ca1": {"Vzz_1e21_V_per_m2": 0.132, "asymmetry": 0.0, "Vzz_axis": "along c", "isotope": "43Ca", "quadrupole_coupling_size_MHz": 0.13, "highest_NQR_line_MHz": 0.028}, "Ca2": {"Vzz_1e21_V_per_m2": -0.143, "asymmetry": 0.0, "Vzz_axis": "along c", "isotope": "43Ca", "quadrupole_coupling_size_MHz": 0.141, "highest_NQR_line_MHz": 0.03}, "Ca3": {"Vzz_1e21_V_per_m2": -0.118, "asymmetry": 0.85, "Vzz_axis": "at 42° to its shortest bond (to Te)", "isotope": "43Ca", "quadrupole_coupling_size_MHz": 0.116, "highest_NQR_line_MHz": 0.023}, "Te1": {"Vzz_1e21_V_per_m2": -0.154, "asymmetry": 0.0}, "Te2": {"Vzz_1e21_V_per_m2": 3.76, "asymmetry": 0.04}}}, "ground_state": {"method": "r²SCAN+rVV10", "program": "dft", "energy_above_hull_meV_per_atom": 9, "magnetic_order": "none"}, "notes_on_the_results": {"notes": ["Where the asymmetry is near 1, Vzz's sign and axis say little."]}, "run_times": {"this_property": ["r²SCAN+rVV10 single point with electric field gradients (16 atoms, 4×4×4 k-mesh): 18 s on 4 vCPUs (AMD EPYC)."]}}